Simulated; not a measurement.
{"formula": "Ag2PbCl4", "space_group": "C2/m", "property": "refractive index and optical absorption", "method": {"name": "r²SCAN with spin–orbit coupling, by independent particles, with the shift that would give HSE06's gap without the coupling, and without excitons, local fields or phonons", "program": "dft", "known_error": "In our tests it missed 15 measured gaps of compounds of Tl, Pb or Bi by 0.4 eV on average, mostly too low, and eight refractive indices were 4% too high."}, "notes": ["Each transition is smeared by 0.1 eV, which limits how well an onset is placed.", "In our tests on five halides of Tl or Pb, HSE06's gap with the coupling was 0.4 to 1.0 eV narrower than the measured one.", "The remaining notes are on the crystal's structure and ground state.", "r²SCAN+rVV10 puts Cu's and Ag's filled d levels too high, so such a compound's gap is typically 1 to 2 eV too narrow, and can close.", "With spin–orbit coupling a gap in r²SCAN+rVV10 is usually too narrow, so it needn't be nearer the real one than the gap without."], "values": {"refractive_index_at_long_wavelengths": 2.02, "electronic_permittivity": 4.06, "refractive_index_at_589_nm": 2.09, "refractive_index_at_589_nm_by_polarisation": {"perpendicular to the bc plane": 2.03, "along b": 2.11, "along c": 2.13}, "birefringence_at_long_wavelengths": 0.085, "birefringence_at_589_nm": 0.099, "abbe_number": 19, "onset_of_direct_absorption_at_1_per_μm_eV": 3.81, "onset_above_band_gap_eV": 0.16, "onset_of_direct_absorption_at_10_per_μm_eV": 4.09, "direct_absorption_at_589_nm_per_μm": 0, "efficiency_of_an_ideal_solar_cell_0.5_μm_thick_by_direct_absorption_percent": 0.2}, "structure": {"cell": {"a": 11.533, "b": 4.354, "c": 7.612, "beta": 102.88}, "sites": [["Ag", "4i", 0.3726, 0, 0.442], ["Pb", "2a", 0, 0, 0], ["Cl", "4i", 0.123, 0, 0.3772], ["Cl", "4i", 0.3675, 0, 0.1101]], "relaxed_in": "r²SCAN+rVV10", "starting_structure": "a calculated one from the Alexandria database"}, "ground_state": {"method": "r²SCAN+rVV10", "program": "dft", "energy_above_hull_meV_per_atom": 62, "magnetic_order": "none"}, "notes_on_the_results": {"notes": ["Every transition is moved up by 0.83 eV, which without the coupling would make the least direct gap 4.05 eV, as in HSE06. The coupling narrows r²SCAN's least direct gap by 0.25 eV, to 2.98 eV, which the shift makes 3.81 eV. It narrows r²SCAN's band gap by 0.27 eV, and the same change turns the 3.92 eV in HSE06 into 3.64 eV.", "Some polarisation reaches 1 per μm at 3.81 eV, and at 3.94 eV all of them do, a spread of 0.13 eV. The first polarisation lies nearly perpendicular to the ab plane and the last at 7° from a, 90° apart.", "Up to 11 eV, the mean ε₂, smoothed by 0.1 eV, has peaks of 3.3 at 4.9 eV, 4.2 at 7.1 eV and 4.2 at 8.4 eV.", "Without the coupling, by the same functional and shift, absorption would reach 1 per μm at 4.06 eV, which is 0.14 eV above its band gap of 3.92 eV; the spread between polarisations would be 0.35 eV; the index at 589 nm would be 2.05; the Abbe number would be 22.5; a film's efficiency would be 0.0%."]}, "run_times": {"this_property": ["r²SCAN single point, 2 runs (7 atoms): 7 s (60 k-points) and 12 s (225 k-points) on 4 vCPUs (Intel Xeon).", "r²SCAN single point with band energies, 3 runs (7 atoms, 60 k-points): from 7 s (bands at 10 k-points) to 16 s (bands at 88 k-points) on 4 vCPUs (Intel Xeon), summing to 32 s.", "HSE06 single point with band energies (7 atoms, 30 k-points, bands at 6 k-points): 13 s on 16 vCPUs (Intel Xeon).", "r²SCAN+SOC single point with band energies (7 atoms, 60 k-points, with a search for the band edges over many further k-points): 19 s on 16 vCPUs (Intel Xeon).", "r²SCAN+SOC single point with independent-particle optics (7 atoms, 108 k-points, 2,916-point k-mesh for the optics, 150 bands): 6.0 min on 16 vCPUs (Intel Xeon).", "r²SCAN single point with independent-particle optics (7 atoms, 108 k-points, 2,916-point k-mesh for the optics, 75 bands): 81 s on 16 vCPUs (AMD EPYC).", "r²SCAN single point with independent-particle optics (7 atoms, 108 k-points, 75 bands, k·p interpolation between the k-points): 59 s on 4 vCPUs (Intel Xeon).", "Together these used 2.2 vCPU-hours."]}}